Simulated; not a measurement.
{"formula": "La5SbTe5", "space_group": "C2/m", "property": "plasma frequency and Fermi velocity", "method": {"name": "r²SCAN+rVV10", "program": "The DFT code and BoltzTraP2 26.3.1", "known_error": "In our tests on 28 metals, its plasma frequencies missed the measured ones by 13% in the median and were mostly too high, most of all in the magnets Fe and FeSn, at 1.7 and 2.6 times the measured."}, "notes": ["BoltzTraP2 interpolated the bands from 432 irreducible k-points. The sums over the Fermi surface are at 300 K, without spin–orbit coupling. The plasma frequency is Drude's, unscreened. All electrons are taken to have one mean free path λ, which isn't calculated. Correlations that make electrons heavier are left out."], "structure": {"cell": {"a": 14.442, "b": 6.462, "c": 9.118, "beta": 108.35}, "sites": [["La", "2a", 0, 0, 0], ["La", "4i", 0.3365, 0, 0.667], ["La", "4i", 0.3375, 0, 0.1703], ["Sb", "2b", 0, 0.5, 0], ["Te", "2d", 0, 0.5, 0.5], ["Te", "4i", 0.1654, 0, 0.3359], ["Te", "4i", 0.167, 0, 0.8315]], "relaxed_in": "r²SCAN+rVV10", "starting_structure": "a calculated one from the Alexandria database"}, "values": {"plasma_frequency_eV": 2.92, "rms_fermi_velocity_1e5_m_per_s": 5.66, "resistivity_times_mean_free_path_1e-16_ohm_m2": 33.6, "lowest_plasma_frequency_eV": 2.52, "highest_plasma_frequency_eV": 3.25, "resistivity_times_mean_free_path_along_best_axis_1e-16_ohm_m2": 27.9, "resistivity_times_mean_free_path_along_worst_axis_1e-16_ohm_m2": 42.0}, "ground_state": {"method": "r²SCAN+rVV10", "program": "dft", "energy_above_hull_meV_per_atom": 29, "magnetic_order": "none"}, "notes_on_the_results": {"notes": ["The plasma frequency is 3.25 eV along b, 2.93 at 21° from [101] and 2.52 at 6° from [10−1], with a root mean square of 2.92. On their own k-mesh, these sums have 0.37 states per eV and atom at the Fermi level.", "The resistivity times λ is 27.9 × 10⁻¹⁶ Ω m² along b, 33.7 at 17° from [101] and 42.0 at 10° from [10−1], with a harmonic mean of 33.6."]}, "run_times": {"this_property": ["r²SCAN+rVV10 single point with band energies, 5 runs (11 atoms, 120 k-points): from 16 s (bands at 58 k-points) to 39 s (bands at 432 k-points) on 16 vCPUs (AMD EPYC), summing to 2.5 min.", "BoltzTraP2, band interpolation and Boltzmann transport, 3 runs (11 atoms, 5 bands): from 3 s (58 irreducible k-points) to 4 s (432 irreducible k-points) on 4 vCPUs (AMD EPYC), summing to 10 s.", "Together these used 40 vCPU-minutes."]}}